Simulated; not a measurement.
{"material": "amorphous Zr₆₃Si₃₁Hf₆ oxide", "nominal_atomic_percent": {"Hf": 2.0, "O": 66.67, "Si": 10.33, "Zr": 21.0}, "how_its_cells_were_made": "The learned potential PET-MAD-S 1.6 cooled 6 melts of about 100 atoms (starting temperature 3400 to 4100 K) at 74 to 90 K/ps, with its pressure corrected to DFT's, to 45% of their starting temperature, and then to 300 K in a few ps. VASP, in r²SCAN+rVV10 without spin, then relaxed each glass's atoms and volume at 0 K. Springs kept the hot anions from pairing. So fast a quench leaves more disorder than a real glass has, and the composition may really crystallise or unmix.", "cell": "Number 5 of 6. One cell's values scatter about the glass's.", "atoms_in_the_cell": {"Hf": 2, "O": 68, "Si": 11, "Zr": 21}, "structure": {"method": "A learned potential's quench, last relaxed in r²SCAN+rVV10 by our DFT code.", "cubic_cell_side_angstrom": 10.933, "positions_angstrom": {"Hf": [[2.44, 9.18, 9.45], [8.47, 3.0, 9.63]], "O": [[9.8, 10.25, 7.64], [2.98, 6.52, 1.23], [9.19, 5.72, 6.07], [8.7, 1.16, 3.45], [9.45, 6.88, 3.66], [2.89, 10.15, 0.14], [4.17, 1.46, 0.52], [10.28, 3.67, 10.51], [8.13, 10.23, 5.77], [7.43, 4.76, 4.15], [3.99, 8.04, 8.99], [6.69, 6.7, 9.1], [1.5, 9.78, 4.64], [9.77, 1.56, 8.95], [1.66, 7.14, 9.79], [6.63, 8.04, 4.62], [9.17, 1.38, 0.47], [9.75, 3.06, 5.39], [6.57, 3.69, 9.19], [8.4, 10.02, 10.28], [1.08, 4.68, 8.01], [9.11, 3.96, 7.76], [0.99, 1.25, 10.61], [0.67, 0.64, 2.83], [7.91, 8.12, 7.46], [3.9, 3.27, 3.63], [3.35, 10.88, 2.58], [4.33, 4.45, 5.88], [8.52, 5.21, 9.95], [3.6, 1.79, 5.65], [10.76, 0.75, 5.16], [0.34, 9.14, 9.57], [3.96, 8.22, 4.67], [7.91, 8.65, 2.35], [2.48, 10.43, 7.96], [2.03, 4.43, 10.53], [6.8, 1.34, 10.18], [5.35, 9.4, 6.63], [10.19, 7.19, 0.22], [6.63, 0.27, 1.93], [4.94, 1.38, 7.89], [5.36, 6.26, 2.67], [6.69, 5.02, 6.95], [10.18, 6.91, 8.53], [0.84, 2.15, 7.36], [5.77, 9.77, 10.34], [7.6, 3.6, 0.62], [4.72, 4.28, 10.8], [7.85, 6.05, 1.39], [6.01, 10.88, 4.54], [1.32, 7.83, 2.66], [10.61, 9.88, 1.06], [9.96, 8.27, 5.9], [9.52, 3.45, 2.38], [0.57, 6.13, 5.32], [5.11, 6.8, 0.09], [1.26, 3.46, 4.67], [2.98, 2.48, 9.05], [9.92, 9.65, 3.64], [1.68, 2.91, 2.27], [6.07, 2.58, 5.31], [2.43, 5.38, 3.36], [6.87, 10.41, 8.23], [0.39, 5.53, 1.78], [4.27, 5.19, 8.34], [5.15, 6.98, 6.63], [7.88, 1.78, 6.84], [4.44, 8.62, 1.93]], "Si": [[4.54, 7.05, 1.56], [4.52, 3.01, 5.11], [8.93, 9.18, 6.76], [5.09, 5.37, 6.97], [0.23, 10.56, 4.08], [5.3, 8.2, 5.53], [2.36, 3.77, 3.47], [0.06, 7.52, 9.76], [1.69, 6.29, 2.26], [7.04, 10.71, 9.81], [10.06, 6.83, 5.18]], "Zr": [[10.63, 2.37, 3.61], [9.85, 1.24, 6.94], [8.42, 6.07, 8.1], [6.26, 0.52, 6.43], [3.31, 5.77, 10.0], [4.96, 2.53, 9.72], [0.17, 4.43, 6.36], [7.91, 1.94, 1.74], [7.68, 10.23, 3.69], [2.82, 9.1, 3.39], [6.54, 5.29, 10.7], [4.87, 10.55, 1.14], [9.86, 8.35, 1.98], [7.28, 6.52, 3.3], [2.83, 1.32, 7.42], [9.58, 4.98, 0.93], [10.22, 10.86, 10.3], [5.87, 8.45, 8.47], [1.0, 3.19, 9.4], [2.18, 1.12, 1.25], [7.8, 3.73, 5.83]]}}, "density": {"method": "The volume that VASP's r²SCAN+rVV10 gave after the learned potential's quench.", "known_error": "It was 4% from the measured density (root mean square) in 45 oxide glasses and dense films.", "g_per_cm3": 4.66}, "thermal_conductivity": {"method": "Calculated by the harmonic theory of Allen and Feldman, in r²SCAN+rVV10 without spin, by our plane-wave PAW DFT code. That relaxed the cell's atoms again at its volume, to 0.003 eV/Å, and found its force constants by perturbation theory, at 500 eV and Γ. They were interpolated to 4×4×4 wavevectors, with the long-ranged forces of the Born charges. A mode's diffusivity sums its couplings to the others by the heat flux, and we gave that sum's delta function a Gaussian's standard deviation of 1.2 meV, which is four spacings of the lower half of the modes. The modes have Bose–Einstein statistics, and the structure is frozen at every temperature. Anharmonicity, the long free paths of sound waves, any electrons' heat and a film's interfaces are left out.", "known_error": "It usually reads low, and it failed its check on films. For about 55 bulk oxide glasses at room temperature, it gave a median 0.8 of the measured value, and 0.65 to 1.1 for eight in ten. About a quarter of those were measured as diffusivities, which we multiplied by our own heat capacities. For 19 oxide and nitride films the median was 0.8 too, but that range was 0.5 to 1.6, and it predicted the changes between one laboratory's films no better than assuming none. In–Zn and In–Ga–Zn oxides read 0.45 to 0.75, and no oxide of Hf or Zr could be checked. Other temperatures are nearly unchecked, and the cold values can be much lower still, as Si₃N₄'s was at 100 K.", "at_300_k_w_per_m_k": 0.844, "along_x_y_and_z_at_300_k_w_per_m_k": [0.841, 0.884, 0.807], "by_temperature_w_per_m_k": {"100 K": 0.419, "150 K": 0.585, "200 K": 0.702, "250 K": 0.784, "300 K": 0.844, "400 K": 0.92, "500 K": 0.964, "600 K": 0.991}}, "dielectric_response": {"method": "Perturbation theory in r²SCAN+rVV10 by our DFT code, on a shifted 2×2×2 mesh, with the ions' part from the harmonic modes at Γ. One soft mode can dominate that part in a cell.", "known_error": "These weren't themselves checked against measurements. In 356 oxide cells both constants were a median 2% above those of a method in VASP, whose static constant erred by about 25% against measured oxides. That one was 1.6 to 1.8 times too high for five of nine films with much La or Zr, and only 0.4 to 0.6 of the four highest measured constants, those of Nb₂O₅, SrTa₂O₆, LaLuO₃ and a bismuth borate.", "electronic_dielectric_constant": 3.78, "static_dielectric_constant": 16.3, "mean_born_charges_e": {"Hf": 4.54, "O": -2.24, "Si": 3.55, "Zr": 4.97}}, "run_times": ["r²SCAN+rVV10 relaxation, perturbation theory with a field and Allen–Feldman sums in our DFT code (102 atoms): 553 s on 16 vCPUs (AMD EPYC)."]}